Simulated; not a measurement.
{"formula": "Ni2P2Se3S3", "space_group": "P1", "property": "relaxed structure and formation energy", "method": {"name": "r²SCAN+rVV10", "program": "dft", "known_error": "On layered crystals in our tests, it missed measured formation enthalpies by 0.08 eV per atom and volumes by 1.9% on average. Its competing phases and elements may have used any of our builds. Put on one zero, their energies agreed within 0.13 meV per atom in nine of ten, but about one magnetic run in fifty ended in another state."}, "notes": ["A learned potential took the relaxation's first steps, and DFT finished it. No distortion of lower symmetry was looked for, except any that an order of spins or orbitals brings, so the crystal may be unstable against one.", "The hull is built from a list of measured and predicted phases of these elements, in the same method. Most of those were relaxed by a learned potential and then loosely by DFT, which in a few left the potential's cell as it was.", "In our tests the cohesive energies of 22 transition metals missed by 0.4 eV per atom on average, and a compound carries its elements' errors in proportion.", "A label such as Ni1 counts that element's sites, in the structure's order.", "Our list of phases has no other structure of this formula, so none was compared.", "The relaxed crystal is itself among the listed phases, one from the Materials Project.", "Its gap is called direct or indirect in the zone of the magnetic cell, which is twice as large as the crystal's primitive cell and folds its bands.", "Without a U, the gap in r²SCAN+rVV10 of a compound with moments on an open d shell can be several times too narrow.", "r²SCAN+rVV10 can choose the wrong magnetic order, or give one to a crystal that really has none."], "structure": {"cell": {"a": 5.939, "b": 5.971, "c": 6.772, "alpha": 81.47, "beta": 73.55, "gamma": 60.52}, "sites": [["Ni", "1a", 0, 0, 0], ["Ni", "1a", 0.3332, 0.3441, 0.0014], ["P", "1a", 0.6251, 0.6572, 0.1618], ["P", "1a", 0.7108, 0.6722, 0.827], ["Se", "1a", 0.0968, 0.3228, 0.7473], ["Se", "1a", 0.2447, 0.0108, 0.2477], ["Se", "1a", 0.7422, 0.0269, 0.7486], ["S", "1a", 0.3914, 0.6734, 0.7688], ["S", "1a", 0.5988, 0.3244, 0.2279], ["S", "1a", 0.9367, 0.664, 0.2277]], "relaxed_in": "r²SCAN+rVV10", "before_relaxation": {"source": "a calculated one from the Alexandria database", "space_group": "P1", "cell": {"a": 5.963, "b": 5.998, "c": 7.396, "alpha": 82.24, "beta": 74.31, "gamma": 60.6}, "sites": [["Ni", "1a", 0, 0, 0], ["Ni", "1a", 0.3334, 0.3468, 0.0003], ["P", "1a", 0.6288, 0.659, 0.1465], ["P", "1a", 0.7079, 0.6715, 0.8385], ["Se", "1a", 0.0977, 0.3148, 0.7696], ["Se", "1a", 0.2446, 0.0196, 0.223], ["Se", "1a", 0.7384, 0.0315, 0.7712], ["S", "1a", 0.3823, 0.673, 0.791], ["S", "1a", 0.6037, 0.3249, 0.2048], ["S", "1a", 0.9449, 0.6669, 0.2028]]}}, "values": {"formation_energy_eV_per_atom": -0.35, "energy_above_hull_meV_per_atom": 5, "cohesive_energy_eV_per_atom": 3.77, "band_gap_eV": 1.37, "gap_is_direct": false, "least_direct_gap_eV": 1.44, "density_g_per_cm3": 4.24, "volume_Å3_per_atom": 20.05, "magnetic_order": "antiferromagnetic", "kind_of_order_is_decided_in_this_method": true, "net_moment_μB_per_formula_unit": 0.0, "dimensions_of_bonding": 2, "is_polar": true, "nearest_neighbours_Å": {"P–S": 2.04, "P–Se": 2.19, "Ni–S": 2.43}, "neighbours": {"Ni1 and Ni2": "3 S at 2.43 to 2.46 Å and 3 Se at 2.53 to 2.56 Å [NiS₃Se₃ octahedron, angles 82 to 98°]", "P1": "2 S at 2.04 Å, 1 P at 2.18 Å and 1 Se at 2.20 Å", "P2": "1 S at 2.04 Å, 1 P at 2.18 Å and 2 Se at 2.19 and 2.20 Å", "Se1, Se2 and Se3": "1 P at 2.19 to 2.20 Å and 2 Ni at 2.53 to 2.56 Å", "S1, S2 and S3": "1 P at 2.04 Å and 2 Ni at 2.43 to 2.46 Å"}, "shortest_distances_of_other_pairs_Å": {"Ni–Ni": 3.41}, "lowest_mixture_of_other_formulas": [{"formula": "NiPS3", "space_group": "C2/m", "share_of_atoms": 0.5, "formation_energy_eV_per_atom": -0.428, "structure_is_from": "the Materials Project"}, {"formula": "NiPSe3", "space_group": "C2/m", "share_of_atoms": 0.5, "formation_energy_eV_per_atom": -0.282, "structure_is_from": "the Materials Project"}], "energy_above_that_mixture_meV_per_atom": 5}, "notes_on_the_results": {"notes": ["Through its 3 Se and 3 S, each Ni shares edges with 3 Ni, and corners with 6 P. Through its 1 Se and 2 S, P1 shares corners with 6 Ni. Through its 2 Se and 1 S, P2 shares corners with 6 Ni.", "The strongest bonds, judged by their lengths, form layers, and the shortest contact between those is Se–Se at 3.78 Å.", "The formation energy is relative to ferromagnetic fcc Ni, black P (measured enthalpies usually start from red P or else from white P, which lies higher), trigonal Se and orthorhombic S₈."]}, "run_times": {"relaxation_and_ground_state": ["The learned potential PET-OMat, first guess at the structure, which DFT may not use (10 atoms): 13 s on 4 vCPUs (AMD EPYC).", "r²SCAN+rVV10 single point, 30 runs (spin-polarised): from 7 s (10 atoms, 60 k-points, light settings) to 31 s (20 atoms, 84 k-points, light settings) on 16 vCPUs (AMD EPYC), summing to 7.9 min.", "r²SCAN+rVV10 single point (10 atoms, 60 k-points, light settings): 14 s on 4 vCPUs (AMD EPYC).", "r²SCAN+rVV10 relaxation, 5 runs (spin-polarised): from 17 s (10 atoms, 100 k-points, 2 steps) to 41 s (10 atoms, 100 k-points, 9 steps) on 16 vCPUs (AMD EPYC), summing to 2.6 min.", "r²SCAN+rVV10 single point with band energies, 2 runs (20 atoms, 100 k-points, spin-polarised): 64 s (bands at 75 k-points) and 71 s (bands at 108 k-points) on 16 vCPUs (AMD EPYC).", "Together these used 3.4 vCPU-hours."]}}